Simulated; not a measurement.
{"formula": "C18H16Cl2N4O2S2", "space_group": "P-1", "property": "Bader charges", "method": {"name": "r²SCAN+rVV10, with Bader's analysis of the density", "program": "our DFT code", "known_error": "In our tests on over 100 crystals, our DFT code's and VASP's mean charges of an element differed by 0.01 e in the median, and by about 0.3 e at most, in perchlorates, where our DFT code's match a calculation with all the electrons."}, "notes": ["Sites are numbered by element in the order of the structure's list, and are given only where an element's atoms differ by 0.05 e or more.", "A Bader charge is not an oxidation state: in a salt it's usually smaller, and in an alloy it also counts how the atoms share the space.", "Our own script averages the atoms' charges, and gives any maximum of the density on a bond between two like atoms of a non-metal or metalloid to those atoms.", "The remaining notes are on the crystal's structure and ground state.", "In a crystal of molecules, the gap in r²SCAN+rVV10 was typically 35 to 45% narrower than by G₀W₀ in our tests."], "values": {"mean_charges_e": {"C": 0.29, "H": 0.18, "O": -1.21, "N": -1.3, "S": -0.02, "Cl": -0.23}, "charges_of_unlike_sites_e": {"C1": -0.02, "C2": 0.37, "C3": 0.01, "C4": 1.47, "C5": -0.02, "C6": 0.76, "C7": 0.05, "C8": -0.03, "C9": 0.03, "H1": 0.06, "H2": 0.07, "H3": 0.51, "H4": 0.1, "H5": 0.07, "H6": 0.48, "H7": 0.07, "H8": 0.09}, "mean_basin_volumes_Å3": {"C": 9.3, "H": 5.1, "O": 16.6, "N": 13.4, "S": 29.2, "Cl": 29.6}}, "structure": {"cell": {"a": 5.954, "b": 8.637, "c": 8.967, "alpha": 89.29, "beta": 92.21, "gamma": 94.24}, "sites": [["C", "2i", 0.0138, 0.3044, 0.1186], ["C", "2i", 0.0455, 0.9322, 0.5452], ["C", "2i", 0.0515, 0.8015, 0.9924], ["C", "2i", 0.0565, 0.4804, 0.7155], ["C", "2i", 0.1414, 0.6008, 0.8239], ["C", "2i", 0.1969, 0.2955, 0.5367], ["C", "2i", 0.274, 0.811, 0.0468], ["C", "2i", 0.3645, 0.6133, 0.8791], ["C", "2i", 0.4303, 0.7176, 0.9915], ["H", "2i", 0.033, 0.0767, 0.3468], ["H", "2i", 0.0678, 0.1243, 0.9628], ["H", "2i", 0.1269, 0.7429, 0.4095], ["H", "2i", 0.1851, 0.3132, 0.1646], ["H", "2i", 0.2277, 0.9517, 0.562], ["H", "2i", 0.3655, 0.4916, 0.6173], ["H", "2i", 0.3991, 0.2749, 0.9619], ["H", "2i", 0.4873, 0.5391, 0.8383], ["O", "2i", 0.1421, 0.5696, 0.2908], ["N", "2i", -0.0014, 0.2133, 0.533], ["N", "2i", 0.2173, 0.4254, 0.6268], ["S", "2i", 0.4211, 0.2519, 0.4416], ["Cl", "2i", 0.3584, 0.9412, 0.1866]], "relaxed_in": "r²SCAN+rVV10", "starting_structure": "a measured one from the Crystallography Open Database"}, "ground_state": {"method": "r²SCAN+rVV10", "program": "our DFT code", "energy_above_hull_meV_per_atom": 242, "magnetic_order": "none"}, "notes_on_the_results": {"notes": ["The remaining notes are on the crystal's structure and ground state.", "Its volume ends 6% smaller than in the measured structure from which it began. The calculation leaves out thermal and zero-point expansion."]}, "run_times": {"this_property": ["Our DFT code, r²SCAN+rVV10 single point with Bader charges (44 atoms, 90 k-points): 29 s on 16 vCPUs (AMD EPYC)."]}}